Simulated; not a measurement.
{"formula": "Cu2AgAl2", "space_group": "P4/mbm", "property": "optical response and colour of a metal", "method": {"name": "r²SCAN", "program": "dft", "known_error": "In our tests on 21 metals, its reflectance near 633 nm missed the measured one by 4 percentage points in the median, but by 19 to 28 in copper, TiN and AuAl₂, and in an earlier test by 38 in VN."}, "notes": ["The spectrum is that of independent particles, without local fields or spin–orbit coupling. The free electrons' damping isn't calculated, but taken as 0.1 eV. The transitions between bands are smeared by 0.1 eV, and their lifetimes, which would smooth peaks and dips, are left out.", "A reflectance is a flat surface's at normal incidence, and the colour is that of its mirror reflection in daylight. They and ε are means over polarisations. The film is free-standing and has that mean ε, and the sunlight is AM1.5G. The sphere is far smaller than the wavelength, and a value for a range is a mean over photon energy.", "r²SCAN puts the filled d bands of Cu and Ag too high, so any transitions from them begin too low, in a true metal by some tenths of an eV.", "The lowest plasmon is taken as the first energy at which ε₁ rises through zero with an ε₂ under 2, or under 5 if that zero is sharp. The strongest peak of energy loss can lie far higher. Over 8 eV ε₁ often grazes zero, so the plasmon can be many eV wide, and another zero could have counted. Its energy hasn't been tested against measurement."], "structure": {"cell": {"a": 7.188, "c": 2.744}, "sites": [["Cu", "4g", 0.1233, 0.6233, 0], ["Ag", "2a", 0, 0, 0], ["Al", "4h", 0.3273, 0.8273, 0.5]], "relaxed_in": "r²SCAN", "starting_structure": "a calculated one from the Alexandria database"}, "values": {"unscreened_plasma_energy_of_free_electrons_eV": 5.67, "least_unscreened_plasma_energy_over_polarisations_eV": 5.42, "polarisation_of_plasmon_and_onset": "along c", "lowest_plasmon_eV": 15.71, "interband_onset_eV": null, "reflectance_percent": {"450 nm": 74, "550 nm": 73, "633 nm": 74, "650 nm": 73}, "permittivity_at_633_nm": {"ε1": -22, "ε2": 41}, "interband_ε2": {"0.5 eV": 49, "0.75 eV": 57, "1 eV": 39, "1.25 eV": 40, "1.5 eV": 46, "2 eV": 37, "3 eV": 11, "5 eV": 4.2}, "plasmonic_quality_−ε1/ε2_at_633_nm": 0.52, "colour_CIELAB": {"L*": 89, "a*": 0, "b*": 0, "C*": 1}, "sunlight_absorbed_by_an_opaque_piece_percent": 29, "daylight_through_a_10_nm_film_percent": 12, "width_of_hyperbolic_range_eV": 0.0, "absorption_of_a_small_sphere_in_water_um2_per_um3": {"400 to 700 nm": 9.0, "700 to 1350 nm": 3.2}, "mean_interband_ε2_from_800_to_2500_nm": 47}, "ground_state": {"method": "r²SCAN", "program": "dft", "energy_above_hull_meV_per_atom": 100, "magnetic_order": "none"}, "notes_on_the_results": {"notes": ["The free electrons' plasma energy is 5.67 eV (5.4 across c and 6.1 along c). The plasmon is given for light polarised along c, where the crystal conducts best. That polarisation's ε₁ first rises through zero at 1.07 eV, but with an ε₂ of 23 that is too damped to count as a plasmon. The lowest zero that is sharp, or has little loss, is the plasmon at 15.71 eV.", "Up to 8 eV, the mean ε₂ of the transitions between bands has local peaks of 65 at 0.6 eV and 49 at 1.8 eV. For light polarised along c, the ε₂ of the transitions between bands is already over 1 at 0.3 eV, the lowest energy that is looked at, so no onset is given. A clear window, in which it stays under 1 just above the plasmon, is looked for only where the plasmon lies under 5 eV.", "The absorption of a small sphere of it in water has no strong, clear peak between 0.5 and 5 eV, but rises to 124 μm² per μm³ by 5 eV. The sphere's plasmon needs ε₁ near −3.5 and a small ε₂.", "From 1.07 eV to 1.77 eV, ε₁ is negative for one polarisation and positive for another. But to count as hyperbolic it has to be larger in size than ε₂ in both, and no such range is 0.05 eV wide. Within that stretch it comes nearest at 1.64 eV, where ε is −7.8 + 44i across c and 9.2 + 51i along c."]}, "run_times": {"this_property": ["r²SCAN single point with independent-particle optics (10 atoms, 400 k-points, 200-point k-mesh for the optics, 111 bands, k·p interpolation between the k-points): 69 s on 4 vCPUs (Intel Xeon)."]}}